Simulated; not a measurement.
{"formula": "BiOI", "space_group": "P4/nmm", "property": "the optical frequencies, with the atoms that move in each", "method": {"name": "lattice dynamics at Γ, starting from the crystal as relaxed in rev-vdW-DF2", "program": "VASP 6.6.1", "run_in": "rev-vdW-DF2", "as_run": ["VASP calculated the vibrations at Γ from displacements in rev-vdW-DF2, for the relaxed crystal."], "in_general": "The harmonic frequencies at the zone centre of the primitive cell are calculated in the ground state's own method and magnetic order, for a metal or an insulator. They leave out the longitudinal shift, anharmonicity and the rest of the zone, so they can't show that a crystal is stable. Against 15 or more crystals' measurements, r²SCAN's and HSE06's highest frequency was typically 2 or 3% off, more if soft. Our DFT code gives the force constants, or VASP the forces on displaced atoms, from which our own scripts take them. The scripts impose the crystal's symmetry and the acoustic sum rule, and find the modes."}, "notes": ["VASP calculated the vibrations at Γ from displacements in rev-vdW-DF2, for the relaxed crystal."], "structure": {"origin_choice": 2, "cell": {"a": 4.015, "c": 9.234}, "sites": [["Bi", "2c", 0.25, 0.25, 0.1335], ["O", "2a", 0.75, 0.25, 0], ["I", "2c", 0.25, 0.25, 0.6667]], "relaxed_in": "rev-vdW-DF2", "starting_structure": "a measured one from the Crystallography Open Database"}, "values": {"lowest_optical_vibration_at_Γ_in_cm⁻¹": 49, "highest_vibration_at_Γ_without_the_longitudinal_shift_in_cm⁻¹": 425}, "notes_on_the_results": {"notes": ["Optical vibrations at Γ in cm⁻¹, each with the element that has the largest share of its kinetic energy: 49 (×2, 62% I), 60 (×2, 97% I), 64 (×2, 97% Bi), 86 (93% I), 92 (64% I), 149 (93% Bi), 246 (×2, 95% O), 349 (100% O), 391 (×2, 100% O), 425 (95% O). In a polar crystal these are the transverse frequencies.", "Each element's frequency in cm⁻¹, if one of its atoms moved in every primitive cell, all in step, with the other atoms held, as a root mean square over sites and directions: Bi 88, O 345 and I 68. The root mean square of all the frequencies at Γ, with the three acoustic ones as zero, is 209 cm⁻¹."]}, "run_times": {"this_calculation": ["VASP, rev-vdW-DF2 forces in one displaced cell for Γ phonons, 8 runs (6 atoms, 100 k-points): 48 to 82 s each on 16 vCPUs, summing to 7.8 min."]}}